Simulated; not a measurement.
{"formula": "Ta2VMn3", "space_group": "P6_3/mmc", "property": "magnetocrystalline anisotropy and orbital moments", "method": {"name": "r²SCAN with spin–orbit coupling, in the projected form, by second variation, summed by tetrahedra, without the spins' canting", "program": "dft", "known_error": "On 20 ferromagnetic metals in our tests, given their measured structures and orders, it had the measured easy direction for 16 and the anisotropy constant within a factor of two for 10, but another order can reverse its sign. r²SCAN has no unique form for spins that can tilt. On 60 random magnets with small cells, in the DFT code but with smearing, older PAW data and coarser k-meshes, the spin–orbit part in its multicollinear form, which we trust less, differed from the projected form's by a median of 21%, and had the other sign for 6."}, "notes": ["With so heavy an element, second variation can be a third off a self-consistent result.", "The anisotropy is for 0 K, and includes the dipolar energy. We haven't tested the orbital moments against measurements.", "The remaining notes are on the crystal's structure and ground state.", "r²SCAN can give a metal moments that are too large, or that the real one lacks, and can choose the wrong order."], "caution": "The crystal's structure or ground state is in some doubt; see the notes after the results.", "structure": {"cell": {"a": 4.966, "c": 7.996}, "sites": [["Ta", "4f", "1/3", "2/3", 0.0664], ["V", "2a", 0, 0, 0], ["Mn", "6h", 0.8282, 0.6564, 0.25]], "relaxed_in": "r²SCAN", "starting_structure": "a calculated one from the Open Quantum Materials Database"}, "values": {"anisotropy_constant_MJ_per_m3": 5.69, "anisotropy_energy_meV_per_magnetic_atom": 0.76, "easy_axis": "c", "hard_axis": "[120]", "direction_is_clear_of_the_k_point_error": true, "orbital_moments_μB": {"spins along c": {"Ta": -0.005, "V": -0.074, "Mn": -0.007}, "spins along a": {"Ta": -0.001, "V": -0.039, "Mn": -0.011}}}, "ground_state": {"method": "r²SCAN", "program": "dft", "energy_above_hull_meV_per_atom": 21, "magnetic_order": "antiferromagnetic"}, "notes_on_the_results": {"notes": ["In the calculated order, spins are opposed in 2/3 of the Mn–Mn pairs at 2.41 Å and in all of the Mn–V pairs at 2.49 Å. The real crystal's pattern can be another.", "Spin–orbit coupling is added to the collinear state by second variation. In r²SCAN the spin moments within atomic spheres are Ta ±0.15, V ±1.10, Mn ±2.43 μB. The magnetic atoms are taken to be those of V and Mn.", "The easiest direction is c. Spins along a cost 0.76 meV per magnetic atom more, and along [120], the hardest, 1.01. The barrier between the first two is K = 5.69 MJ/m³, to within about 0.14 from the k-points and how they are summed. The order has less symmetry than the crystal, and this is for the domain whose spins are reversed by the shortest step along [110] and kept by that along a.", "In meV per magnetic atom, the energy along a less that along c is made of +0.83 from spin–orbit coupling in second variation with smearing, −0.04 from removing the smearing and −0.04 from the dipolar fields between the atoms (without a sample's shape). Half the change in each element's spin–orbit energy is Ta +0.76, V −0.01, Mn +0.08. That splits what two elements cause together equally between them, and would add up to the first part if second order were exact.", "Orbital moments are means over a site's atoms, projected on orthogonalised (Löwdin) atomic orbitals, in second variation, and positive where parallel to the atom's spin.", "The dipolar part is summed over the spin density of the run without spin–orbit coupling. It leaves out each atom's field on itself, taking an atom to be all the points that lie nearest to it.", "In its projected form, r²SCAN sees the spin density only along the direction that is being tested, so a tilt of the spins away from that direction has no exchange field. Symmetry lets the spins cant when they lie along some of these directions. The projected form leaves out the energy of that canting, which can exceed the whole anisotropy, and reverse its sign.", "The finest k-mesh has 1,024 points. The directions' energies are summed on it by tetrahedra, which have no smearing but converge more slowly with the k-mesh. The density, the spin and orbital moments and the elements' shares have a Gaussian smearing of 0.1 eV. The PAW data and the cutoff, of 528 eV, are the defaults of the DFT code.", "The remaining notes are on the crystal's structure and ground state.", "In its magnetic order, a distortion strains the crystal by up to 1.1% and shifts atoms by up to 0.04 Å, which is averaged out in the structure that is given."]}, "run_times": {"this_property": ["r²SCAN single point (24 atoms, 128 k-points, spin-polarised): 22 s on 16 vCPUs (Intel Xeon).", "NumPy and SciPy, dipolar sum over the spin density: 5 s on 16 vCPUs (Intel Xeon).", "r²SCAN single point with force-theorem magnetic anisotropy, continued from the converged state (24 atoms, 128 k-points, 1,024-point k-mesh for the non-self-consistent bands, spin-polarised): 6.4 min on 16 vCPUs (Intel Xeon).", "Together these used 1.8 vCPU-hours."]}}